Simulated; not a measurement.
{"formula": "AgCu3Mn4O12", "space_group": "Im-3", "property": "plasma frequency and Fermi velocity", "method": {"name": "r²SCAN+U (U = 3 eV on Cu and 1.7 eV on Mn)", "program": "The DFT code and BoltzTraP2 26.3.1", "known_error": "In our tests on 28 metals, its plasma frequencies missed the measured ones by 13% in the median and were mostly too high, most of all in the magnets Fe and FeSn, at 1.7 and 2.6 times the measured."}, "notes": ["BoltzTraP2 interpolated the bands from 76 irreducible k-points. The sums over the Fermi surface are at 300 K, without spin–orbit coupling. The plasma frequency is Drude's, unscreened. All electrons are taken to have one mean free path λ, which isn't calculated. Correlations that make electrons heavier are left out.", "These figures depend on the U, and this method can leave a real Mott insulator metallic.", "These are the figures of the magnetic order that is given, and can change much with that order.", "The remaining notes are on the crystal's structure and ground state.", "r²SCAN+U can choose the wrong magnetic order, or give one to a crystal that really has none."], "caution": "The crystal's structure or ground state is in some doubt; see the notes after the results.", "structure": {"cell": {"a": 7.208}, "sites": [["Ag", "2a", 0, 0, 0], ["Cu", "6b", 0, 0.5, 0.5], ["Mn", "8c", 0.25, 0.25, 0.25], ["O", "24g", 0, 0.186, 0.3059]], "relaxed_in": "r²SCAN+U (U = 3 eV on Cu and 1.7 eV on Mn)", "starting_structure": "a calculated one from the Alexandria database"}, "values": {"plasma_frequency_eV": 1.45, "rms_fermi_velocity_1e5_m_per_s": 1.25, "resistivity_times_mean_free_path_1e-16_ohm_m2": 30.7, "spin_polarisation_of_current_percent": 88}, "ground_state": {"method": "r²SCAN+U", "program": "dft", "energy_above_hull_meV_per_atom": 62, "magnetic_order": "ferrimagnetic"}, "notes_on_the_results": {"notes": ["The mean plasma frequency is 1.40 eV for the majority spin and 0.35 eV for the minority spin, which add in squares. In these sums the two spins have 0.45 and 0.03 states per eV and atom, with root-mean-square velocities of 1.25 and 1.28 × 10⁵ m/s. With one relaxation time, the current's spin polarisation is 88%, in favour of the majority spin.", "The remaining notes are on the crystal's structure and ground state.", "The ground state's Fermi level lies about 0.2 eV below a gap of about 0.3 eV, with 1 hole between them for every 20 atoms.", "The crystal comes out as a metal with its U, which suits insulators: a U favours moments, and an order of charges or orbitals that would open a gap can be missed."]}, "run_times": {"this_property": ["r²SCAN+U single point with band energies, 3 runs (20 atoms, 8×8×8 k-mesh, spin-polarised): from 18 s (bands at 35 k-points) to 53 s (bands at 320 k-points) on 16 vCPUs, summing to 92 s.", "BoltzTraP2, band interpolation and Boltzmann transport, 2 runs (20 atoms, 13 bands): 6 s (35 irreducible k-points) and 6 s (76 irreducible k-points) on 4 vCPUs (Intel Xeon).", "Together these used 25 vCPU-minutes."]}}